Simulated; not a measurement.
{"formula": "BaSiF", "space_group": "R-3m", "property": "refractive index and optical absorption", "method": {"name": "r²SCAN by independent particles, moved to HSE06's gap, without excitons, local fields, phonons or spin–orbit coupling", "program": "dft", "known_error": "In our tests on 54 crystals with direct gaps over 1.2 eV, it missed the refractive index measured below the gap by 3% on average, while Abbe numbers were about a quarter too high, and absorption near the edge was often only half the measured."}, "notes": ["Coordinates of k are in the reciprocal axes of the conventional cell."], "caution": "Some of these results are doubtful; see the notes after them.", "values": {"refractive_index_at_long_wavelengths": 3.04, "electronic_permittivity": 9.24, "refractive_index_at_589_nm": 3.52, "refractive_index_at_589_nm_by_polarisation": {"across c": 3.61, "along c": 3.38}, "birefringence_at_long_wavelengths": 0.583, "birefringence_at_589_nm": 0.226, "abbe_number": null, "onset_of_direct_absorption_at_1_per_μm_eV": 1.19, "onset_above_band_gap_eV": 0.79, "onset_of_direct_absorption_at_10_per_μm_eV": 1.61, "direct_absorption_at_589_nm_per_μm": 13, "efficiency_of_an_ideal_solar_cell_0.5_μm_thick_by_direct_absorption_percent": 5.9}, "structure": {"cell": {"a": 4.173, "c": 27.485}, "sites": [["Ba", "6c", 0, 0, 0.0986], ["Si", "6c", 0, 0, 0.3482], ["F", "6c", 0, 0, 0.197]], "relaxed_in": "r²SCAN", "starting_structure": "a calculated one from the Alexandria database"}, "ground_state": {"method": "r²SCAN", "program": "dft", "energy_above_hull_meV_per_atom": 78, "magnetic_order": "none"}, "notes_on_the_results": {"notes": ["Every transition is moved up by 0.26 eV, which makes the least direct gap 0.51 eV, as in HSE06. The band gap in HSE06 is 0.39 eV, and without phonons nothing is absorbed between the two.", "The transition across r²SCAN's least direct gap, at the zone-boundary point k = (0, 0, 1.5), is weak: its Kane energy 2|p|²/m is 0.02 eV, as a mean over polarisations (0.00 across c and 0.05 along c). The first transition at that point whose mean Kane energy is 1 eV or more lies 1.27 eV higher.", "Direct absorption that is under 1 per μm, but can still matter in a thick piece, begins at the least direct gap of 0.51 eV.", "Some polarisation reaches 1 per μm at 1.15 eV, and at 1.54 eV all of them do, a spread of 0.39 eV. By axis, it is first reached at 1.15 eV across c and 1.54 eV along c.", "Up to 8 eV, the mean ε₂, smoothed by 0.1 eV, has peaks of 19 at 3.4 eV and 7.4 at 5.8 eV.", "Light of 589 nm lies above the direct gap, so the index there is the real part of a complex one, which we haven't tested and which can change fast with the wavelength. The mean index doesn't rise from 656 nm to 486, where it is 3.31 and 3.31, so it has no Abbe number.", "Sunlight (AM1.5G) offers 67.0 mA/cm² above the band gap of 0.39 eV, of which a film 500 nm thick on a mirror, with no reflection at its front, absorbs 45.0 by direct transitions. With only the radiative loss of a perfect absorber with that gap, a film's efficiency would be 5.9%. That is as uncertain as the absorption near the edge.", "The shift exceeds the gap that it corrects, so the strength of the absorption near the edge is uncertain.", "Where absorption is strong near so narrow a direct gap, a small error in that gap changes the index greatly, even at long wavelengths. So the index, the permittivity and any birefringence may be far off.", "The onsets share the error of HSE06's gap. In our tests on 27 semiconductors to which it gave under 1 eV, HSE06 missed the measured gap by 0.2 eV on average.", "The remaining notes are on the crystal's structure and ground state.", "In r²SCAN, a gap as narrow as this crystal's is often half the real one, or less."]}, "run_times": {"this_property": ["HSE06 single point with band energies, 2 runs (6 atoms, 121 k-points, bands at 3 k-points): 17 to 30 s each on 16 vCPUs (Intel Xeon).", "r²SCAN single point with independent-particle optics (6 atoms, 338 k-points, 169-point k-mesh for the optics, 58 bands, k·p interpolation between the k-points): 31 s on 4 vCPUs (Intel Xeon).", "r²SCAN single point with independent-particle optics (6 atoms, 338 k-points, 1 k-point for the optics, 19 empty bands): 11 s on 4 vCPUs (Intel Xeon).", "Together these used 15 vCPU-minutes."]}}